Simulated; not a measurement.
{"formula": "LiPbUS4", "space_group": "Imma", "property": "electric field gradients and quadrupole couplings", "method": {"name": "r²SCAN", "program": "dft", "known_error": "In our tests on 74 crystals, none a known magnet or with a U, 83 quadrupole couplings lay typically 10% from the measured ones, but small ones can be far off, and in four salts with nearly degenerate d orbitals Fe's Mössbauer splittings were mostly 1.6 to 3 times too large."}, "notes": ["The gradients are for atoms at rest. Vzz is the tensor's principal value of largest size. A coupling is the size of eQVzz/h, for the isotope's tabulated quadrupole moment Q (Stone, IAEA, INDC(NDS)-0833, 2021). A site's number counts its element's sites in the structure's order.", "Spin–orbit coupling is left out, which can move the gradients at and beside Pb and U. In our tests it moved some heavy elements' by next to nothing, and Bi's in Bi₂Se₃ by over half.", "We haven't compared a gradient at Pb with measurement, so the known error doesn't cover it.", "The gradients are those of the magnetic state, whose order, uneven filling of the orbitals or slight distortion can give a site a gradient or an asymmetry that the structure's symmetry forbids. Where it makes a site's atoms differ, the largest is given. An NQR line leaves out the hyperfine field of that order, which would split it.", "The remaining notes are on the crystal's structure and ground state.", "A partly filled 5f shell has several states in r²SCAN, and a calculation can end in one that is up to 0.1 eV per atom above the lowest, with another gap and another ranking of the magnetic orders.", "The ground state's moments on uranium are the spins alone, without the orbital moments that spin–orbit coupling brings. The real moments on uranium, and their order, may be quite different, or they may vanish.", "r²SCAN puts the filled 5f levels of uranium too high and the empty ones too low, so the real gap may be much wider than r²SCAN's.", "With spin–orbit coupling a gap in r²SCAN is usually too narrow, so it needn't be nearer the real one than the gap without.", "r²SCAN can choose the wrong magnetic order, or give one to a crystal that really has none."], "caution": "Some of these results are doubtful; see the notes after them.", "values": {"sites": {"Li": {"Vzz_1e21_V_per_m2": -0.096, "asymmetry": 0.35, "Vzz_axis": "at 13° to its shortest bond (to S)", "isotope": "7Li", "quadrupole_coupling_size_MHz": 0.092, "highest_NQR_line_MHz": 0.047}, "Pb": {"Vzz_1e21_V_per_m2": -14.5, "asymmetry": 0.21}, "U": {"Vzz_1e21_V_per_m2": null}, "S1": {"Vzz_1e21_V_per_m2": 3.45, "asymmetry": 0.85, "isotope": "33S", "quadrupole_coupling_size_MHz": 5.79, "highest_NQR_line_MHz": 3.22}, "S2": {"Vzz_1e21_V_per_m2": -2.36, "asymmetry": 0.92, "isotope": "33S", "quadrupole_coupling_size_MHz": 3.96, "highest_NQR_line_MHz": 2.24}}}, "structure": {"cell": {"a": 8.312, "b": 9.099, "c": 9.035}, "sites": [["Li", "4a", 0, 0, 0], ["Pb", "4e", 0, 0.25, 0.6831], ["U", "4c", 0.25, 0.25, 0.25], ["S", "8h", 0, 0.066, 0.2739], ["S", "8i", 0.2039, 0.25, 0.9706]], "relaxed_in": "r²SCAN", "starting_structure": "a calculated one from the Alexandria database"}, "ground_state": {"method": "r²SCAN", "program": "dft", "energy_above_hull_meV_per_atom": 51, "magnetic_order": "antiferromagnetic"}, "notes_on_the_results": {"notes": ["In 10²¹ V/m², Vzz comes out as +28.5 (asymmetry 0.60) at U. That isn't given as a value, since the f shell may be partly filled, and this calculation can't be relied on for which of its orbitals are filled.", "Where the asymmetry is near 1, Vzz's sign and axis say little."]}, "run_times": {"this_property": ["r²SCAN single point with electric field gradients (28 atoms, 64 k-points, spin-polarised): 78 s on 16 vCPUs (Intel Xeon)."]}}